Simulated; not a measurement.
{"formula": "PrRhO3", "space_group": "Pnma", "property": "phonon spectrum", "method": {"name": "harmonic phonons by finite displacements in r²SCAN", "program": "Our DFT code for the forces and phonopy 4.13 for the interpolation, with our own scripts for the force constants and sums", "known_error": "In our tests of r²SCAN on insulators without moments, the highest optical frequency at Γ, without any longitudinal shift, was typically 1.3% from the measured one (91 crystals) and the entropy at 298 K 1.2% (62), with nine in ten within about 6 and 4%, but one soft polar mode was 30% too low."}, "notes": ["The force constants are from frozen waves at 8 distinct wavevectors, on a superlattice that is at least 10 Å across.", "The LO–TO splitting is from Born charges and ε∞ found by perturbation theory in our DFT code with r²SCAN.", "The optical frequencies at Γ are without the shift of the longitudinal modes.", "The sums over the modes are given whether or not the crystal survives to each temperature, and leave out anharmonicity and thermal expansion.", "The sums also lack the part of the 4f electrons that are held in the core.", "An instability between the calculated wavevectors could be missed, as could a weak one to a uniform strain.", "The Debye temperature is that of a Debye spectrum with the same mean frequency, and can lie far from the usual one, which rests on the sound waves.", "The dispersion's lines are in the reciprocal axes of the conventional cell, and run from Γ up to the wave that doubles the primitive cell. A point with * is interpolated, which is least sure for the lowest branches, and can make a real mode imaginary. At ζ = 0 the longitudinal modes have their shift for that direction.", "Wavevectors q are in the reciprocal axes of the conventional cell.", "Our tests of these vibrations against measurement had no crystal with a partly filled 4f shell in the core.", "The remaining notes are on the crystal's structure and ground state.", "Pr is calculated as trivalent, with its 4f electrons held in the core, so their moment and levels are left out. Its PAW file is pslibrary's, regenerated with an added f projector that was set by agreement with VASP.", "Pr's filled 4f level can really lie above the anions' bands, and narrow the gap greatly."], "caution": "The crystal's structure or ground state is in some doubt; see the notes after the results.", "structure": {"cell": {"a": 5.819, "b": 7.847, "c": 5.418}, "sites": [["Pr", "4c", 0.072, 0.25, 0.4781], ["Rh", "4a", 0, 0, 0], ["O", "4c", 0.4709, 0.25, 0.6026], ["O", "8d", 0.1984, 0.5506, 0.6895]], "relaxed_in": "r²SCAN", "starting_structure": "a measured one from the Crystallography Open Database"}, "values": {"has_imaginary_modes": false, "highest_frequency_cm-1": 621, "optical_frequencies_at_gamma_cm-1": [87, 100, 103, 118, 133, 141, 144, 149, 153, 154, 155, 161, 167, 167, 170, 219, 244, 244, 246, 249, 251, 251, 261, 263, 264, 266, 277, 285, 309, 312, 365, 365, 391, 397, 409, 441, 450, 452, 474, 477, 480, 490, 494, 502, 505, 510, 517, 531, 549, 553, 555, 563, 565, 566, 571, 609, 613], "highest_longitudinal_frequency_at_gamma_cm-1": 621, "frequencies_at_zone_boundary_cm-1": {"q = (0, 1/2, 0)": [54, 54, 65, 65, 118, 118, 122, 122, 128, 128, 146, 146, 156, 156, 162, 162, 197, 197, 222, 222, 242, 242, 246, 246, 252, 252, 258, 258, 295, 295, 297, 297, 349, 349, 380, 380, 404, 404, 452, 452, 469, 469, 474, 474, 484, 484, 499, 499, 517, 517, 537, 537, 564, 564, 567, 567, 590, 590, 613, 613], "q = (1/2, 0, 1/2)": [73, 73, 86, 86, 106, 106, 110, 110, 125, 125, 141, 141, 155, 155, 164, 164, 168, 168, 208, 208, 215, 215, 229, 229, 246, 246, 259, 259, 294, 294, 333, 333, 337, 337, 388, 388, 413, 413, 428, 428, 479, 479, 483, 483, 491, 491, 516, 516, 519, 519, 544, 544, 551, 551, 566, 566, 580, 580, 610, 610], "q = (0, 0, 1/2)": [75, 75, 86, 86, 99, 99, 123, 123, 126, 126, 146, 146, 161, 161, 185, 185, 200, 200, 212, 212, 214, 214, 242, 242, 247, 247, 270, 270, 277, 277, 293, 293, 344, 344, 384, 384, 419, 419, 436, 436, 463, 463, 480, 480, 502, 502, 526, 526, 533, 533, 549, 549, 551, 551, 558, 558, 574, 574, 610, 610], "q = (1/2, 1/2, 1/2)": [79, 79, 79, 79, 100, 100, 100, 100, 136, 136, 136, 136, 162, 162, 162, 162, 214, 214, 214, 214, 216, 216, 216, 216, 240, 240, 240, 240, 315, 315, 315, 315, 358, 358, 358, 358, 428, 428, 428, 428, 472, 472, 472, 472, 507, 507, 507, 507, 528, 528, 528, 528, 570, 570, 570, 570, 595, 595, 595, 595], "q = (1/2, 0, 0)": [83, 83, 84, 84, 109, 109, 123, 123, 128, 128, 133, 133, 146, 146, 192, 192, 195, 195, 204, 204, 225, 225, 237, 237, 240, 240, 258, 258, 284, 284, 306, 306, 341, 341, 385, 385, 430, 430, 452, 452, 471, 471, 474, 474, 487, 487, 514, 514, 532, 532, 544, 544, 547, 547, 557, 557, 583, 583, 610, 610], "q = (1/2, 1/2, 0)": [85, 85, 85, 85, 103, 103, 103, 103, 138, 138, 138, 138, 196, 196, 196, 196, 207, 207, 207, 207, 210, 210, 210, 210, 243, 243, 243, 243, 303, 303, 303, 303, 362, 362, 362, 362, 444, 444, 444, 444, 467, 467, 467, 467, 497, 497, 497, 497, 537, 537, 537, 537, 561, 561, 561, 561, 597, 597, 597, 597], "q = (0, 1/2, 1/2)": [92, 92, 98, 98, 103, 103, 116, 116, 125, 125, 128, 128, 195, 195, 198, 198, 200, 200, 208, 208, 214, 214, 214, 214, 249, 249, 257, 257, 288, 288, 298, 298, 347, 347, 377, 377, 432, 432, 435, 435, 465, 465, 471, 471, 508, 508, 511, 511, 538, 538, 547, 547, 555, 555, 560, 560, 595, 595, 596, 596]}, "dispersion_cm-1": {"(ζ, 0, 0)": {"ζ = 0": [0, 0, 0, 87, 100, 103, 120, 133, 141, 144, 149, 153, 154, 155, 161, 167, 170, 180, 220, 244, 244, 246, 249, 251, 253, 261, 263, 264, 266, 277, 285, 309, 315, 365, 382, 391, 397, 409, 441, 450, 452, 474, 477, 490, 494, 496, 502, 510, 513, 517, 531, 549, 553, 563, 565, 566, 571, 605, 609, 613], "ζ = 1/4*": [43, 51, 74, 92, 96, 109, 118, 129, 137, 138, 143, 153, 155, 155, 162, 169, 173, 184, 226, 230, 230, 237, 241, 247, 248, 252, 255, 266, 274, 279, 299, 303, 328, 357, 375, 390, 410, 434, 446, 449, 456, 464, 478, 492, 492, 498, 503, 512, 514, 524, 533, 548, 553, 558, 560, 565, 573, 598, 609, 612], "ζ = 1/2": [83, 83, 84, 84, 109, 109, 123, 123, 128, 128, 133, 133, 146, 146, 192, 192, 195, 195, 204, 204, 225, 225, 237, 237, 240, 240, 258, 258, 284, 284, 306, 306, 341, 341, 385, 385, 430, 430, 452, 452, 471, 471, 474, 474, 487, 487, 514, 514, 532, 532, 544, 544, 547, 547, 557, 557, 583, 583, 610, 610]}, "(0, ζ, 0)": {"ζ = 0": [0, 0, 0, 87, 100, 103, 118, 133, 141, 144, 149, 153, 154, 155, 167, 167, 170, 182, 219, 244, 244, 246, 249, 251, 252, 261, 264, 266, 277, 285, 291, 309, 312, 365, 365, 391, 397, 409, 441, 450, 452, 474, 477, 480, 490, 494, 502, 505, 510, 518, 531, 549, 555, 563, 565, 566, 571, 609, 613, 621], "ζ = 1/4*": [26, 33, 69, 78, 90, 107, 119, 133, 138, 141, 145, 146, 155, 157, 164, 167, 186, 188, 212, 240, 244, 244, 248, 248, 251, 254, 259, 268, 284, 286, 293, 309, 328, 361, 369, 389, 400, 407, 444, 453, 455, 474, 477, 478, 485, 496, 497, 505, 507, 523, 527, 551, 560, 564, 565, 566, 573, 605, 612, 618], "ζ = 1/2": [54, 54, 65, 65, 118, 118, 122, 122, 128, 128, 146, 146, 156, 156, 162, 162, 197, 197, 222, 222, 242, 242, 246, 246, 252, 252, 258, 258, 295, 295, 297, 297, 349, 349, 380, 380, 404, 404, 452, 452, 469, 469, 474, 474, 484, 484, 499, 499, 517, 517, 537, 537, 564, 564, 567, 567, 590, 590, 613, 613]}, "(0, 0, ζ)": {"ζ = 0": [0, 0, 0, 87, 100, 103, 118, 133, 141, 144, 149, 153, 155, 161, 167, 167, 170, 179, 219, 244, 246, 249, 251, 251, 252, 261, 263, 264, 274, 281, 285, 309, 312, 365, 365, 395, 397, 409, 441, 450, 452, 474, 477, 480, 492, 494, 502, 505, 517, 519, 549, 553, 555, 563, 565, 566, 571, 591, 609, 613], "ζ = 1/4*": [36, 54, 83, 89, 97, 103, 121, 122, 126, 136, 137, 159, 160, 162, 171, 172, 181, 182, 226, 227, 233, 238, 238, 247, 252, 253, 268, 273, 274, 282, 289, 298, 322, 357, 375, 391, 402, 412, 439, 455, 462, 466, 473, 478, 495, 502, 517, 519, 520, 522, 548, 549, 552, 560, 561, 566, 569, 586, 609, 612], "ζ = 1/2": [75, 75, 86, 86, 99, 99, 123, 123, 126, 126, 146, 146, 161, 161, 185, 185, 200, 200, 212, 212, 214, 214, 242, 242, 247, 247, 270, 270, 277, 277, 293, 293, 344, 344, 384, 384, 419, 419, 436, 436, 463, 463, 480, 480, 502, 502, 526, 526, 533, 533, 549, 549, 551, 551, 558, 558, 574, 574, 610, 610]}}, "density_of_states": {"bin_width_cm-1": 40, "percent_of_modes": [0, 3, 9, 9, 8, 10, 8, 6, 3, 4, 4, 8, 8, 9, 7, 3]}, "mean_frequency_cm-1": 329, "mean_frequency_by_element_cm-1": {"Pr": 141, "Rh": 235, "O": 423}, "debye_temperature_of_the_mean_frequency_K": 631, "widest_gap_cm-1": 0, "zero_point_energy_meV_per_atom": 61.2, "vibrational_free_energy_meV_per_atom": {"50 K": 61, "100 K": 59, "200 K": 50, "298 K": 32, "600 K": -59, "1000 K": -235}, "vibrational_entropy_J_per_K_mol_atoms": {"50 K": 1.3, "100 K": 5.2, "200 K": 13.5, "298 K": 20.7, "600 K": 36.0, "1000 K": 48.2}, "isochoric_heat_capacity_J_per_K_mol_atoms": {"50 K": 3.1, "100 K": 8.4, "200 K": 15.9, "298 K": 19.8, "600 K": 23.4, "1000 K": 24.4}, "isochoric_specific_heat_at_298_K_J_per_g_K": 0.339, "mean_on_site_force_constant_N_per_m": {"Pr": 209, "Rh": 421, "O": 186}, "rms_displacement_along_one_axis_at_298_K_Å": {"Pr": 0.069, "Rh": 0.056, "O": 0.079}, "rms_displacement_along_one_axis_at_0_K_Å": {"Pr": 0.032, "Rh": 0.03, "O": 0.055}, "rms_displacement_by_axis_at_298_K_Å": {"Pr": {"a": 0.067, "b": 0.067, "c": 0.072}, "Rh": {"a": 0.055, "b": 0.054, "c": 0.058}, "O": {"a": 0.079, "b": 0.08, "c": 0.078}}}, "ground_state": {"method": "r²SCAN", "program": "our DFT code", "energy_above_hull_meV_per_atom": 0, "magnetic_order_without_4f_moments": "none"}, "notes_on_the_results": {"notes": ["The zone's boundary is listed only where a wave doubles the cell. The softest mode there has 53% of its kinetic energy on Pr, 31% on Rh and 16% on O, and moves the atoms mostly along c.", "The spectrum has no gap wider than 6 cm⁻¹.", "The remaining notes are on the crystal's structure and ground state.", "In our tests on compounds of Rh, Ir, Pd, Pt or Au with oxygen or a halogen, so narrow a gap in r²SCAN was typically 45 to 65% narrower than HSE06's, which may itself be too wide."]}, "run_times": {"this_property": ["Our DFT code, r²SCAN single point, 81 runs: from 14 s (20 atoms, 256 k-points) to 1.7 min (40 atoms, 128 k-points) on 16 vCPUs (AMD EPYC), summing to 92 min.", "Our DFT code, r²SCAN DFPT permittivity and Born charges with their ground state (20 atoms, 96 k-points, 384-point k-mesh for the field's response in a reduced basis): 4.4 min on 16 vCPUs (AMD EPYC).", "phonopy, phonon spectrum and thermal properties from given force constants (20 atoms): 4 s on 4 vCPUs (AMD EPYC).", "phonopy, phonon density of states from given force constants (20 atoms): 2 s on 4 vCPUs (AMD EPYC).", "phonopy, phonon dispersion from given force constants (20 atoms): 2 s on 4 vCPUs (AMD EPYC).", "Together these used 26 vCPU-hours."]}}